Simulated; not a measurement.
{"formula": "Cs2CuBrCl3", "space_group": "I4mm", "property": "relaxed structure and formation energy", "method": {"name": "r²SCAN+U+rVV10 (U = 3 eV on Cu)", "program": "dft", "known_error": "On oxides, oxysalts and halides of mono- and divalent Cu in our tests, each left out of the fit of its elements' energies, it missed measured formation enthalpies by 0.02 eV per atom on average. Its competing phases and elements may have used any of our builds. Put on one zero, their energies agreed within 0.13 meV per atom in nine of ten, but about one magnetic run in fifty ended in another state."}, "notes": ["A learned potential took the relaxation's first steps, and DFT finished it. No distortion of lower symmetry was looked for, except any that an order of spins or orbitals brings, so the crystal may be unstable against one.", "The hull is built from a list of measured and predicted phases of these elements, in the same method. Most of those were relaxed by a learned potential and then loosely by DFT, which in a few left the potential's cell as it was.", "The energies of the metals with a U, and of O₂, F₂ and Cl₂, each have a shift that is fitted to measured formation enthalpies.", "A label such as Cs1 counts that element's sites, in the structure's order.", "The formation energy is relative to bcc Cs, Cu's fitted energy, solid Br₂ and Cl₂'s fitted energy.", "Our list of phases has no other structure of this formula, so none was compared.", "The relaxed crystal is itself among the listed phases, one from the Materials Project.", "Its gap is called direct or indirect in the zone of the magnetic cell, which is twice as large as the crystal's primitive cell and folds its bands.", "In our tests on five chlorides and bromides, the gap in r²SCAN with a U was up to 1.5 eV too narrow.", "r²SCAN+U+rVV10 can choose the wrong magnetic order, or give one to a crystal that really has none."], "caution": "Some of these results are doubtful; see the notes after them.", "values": {"formation_energy_eV_per_atom": -1.575, "energy_above_hull_meV_per_atom": 33, "band_gap_eV": 0.62, "gap_is_direct": false, "least_direct_gap_eV": 0.67, "density_g_per_cm3": 3.95, "volume_Å3_per_atom": 30.94, "magnetic_order": "antiferromagnetic", "kind_of_order_is_decided_in_this_method": true, "net_moment_μB_per_formula_unit": 0.0, "dimensions_of_bonding": 3, "is_polar": true, "nearest_neighbours_Å": {"Cu–Cl": 2.28, "Cu–Br": 2.44, "Cs–Cl": 3.41}, "neighbours": {"Cs1": "8 Cl (4 at 3.41 and 4 at 3.64 Å) and 1 Br at 3.55 Å", "Cs2": "5 Cl (4 at 3.45 and 1 at 3.56 Å) and 4 Br at 3.64 Å", "Cu": "5 Cl (1 at 2.28 and 4 at 2.57 Å) and 1 Br at 2.44 Å [CuCl₅Br octahedron, uneven bonds]", "Br": "1 Cu at 2.44 Å and 5 Cs (1 at 3.55 and 4 at 3.64 Å)", "Cl1": "1 Cu at 2.28 Å and 5 Cs (1 at 3.56 and 4 at 3.64 Å)", "Cl2": "2 Cu at 2.57 Å (178° apart) and 4 Cs (2 at 3.41 and 2 at 3.45 Å)"}, "lowest_mixture_of_other_formulas": [{"formula": "CsCuCl3", "space_group": "P6_122", "share_of_atoms": 0.714, "formation_energy_eV_per_atom": -1.427, "structure_is_from": "the Materials Project"}, {"formula": "CsBr", "space_group": "Pm-3m", "share_of_atoms": 0.286, "formation_energy_eV_per_atom": -2.06, "structure_is_from": "the Materials Project"}], "energy_above_that_mixture_meV_per_atom": 33}, "structure": {"cell": {"a": 5.144, "c": 16.367}, "sites": [["Cs", "2a", 0, 0, 0], ["Cs", "2a", 0, 0, 0.2771], ["Cu", "2a", 0, 0, 0.634], ["Br", "2a", 0, 0, 0.7831], ["Cl", "2a", 0, 0, 0.4948], ["Cl", "4b", 0, 0.5, 0.1365]], "relaxed_in": "r²SCAN+U+rVV10 (U = 3 eV on Cu)", "before_relaxation": {"source": "a calculated one from the Materials Project", "space_group": "I4mm", "cell": {"a": 5.144, "c": 17.009}, "sites": [["Cs", "2a", 0, 0, 0], ["Cs", "2a", 0, 0, 0.2726], ["Cu", "2a", 0, 0, 0.6323], ["Br", "2a", 0, 0, 0.7807], ["Cl", "2a", 0, 0, 0.4948], ["Cl", "4b", 0, 0.5, 0.1347]]}}, "notes_on_the_results": {"notes": ["Through its 1 Br and 5 Cl, Cu shares corners with 4 Cu (Cu–Cl–Cu 178°). That count leaves out Cs.", "Occupations of the d shells' natural orbitals, out of 1 for each spin, with U = 3 eV on Cu: Cu, majority 1.00 × 3, 0.99 × 2 and minority 1.00 × 4, 0.47.", "The electrons with a U may settle in several states, and this is the lowest that a search found in this cell."]}, "run_times": {"relaxation_and_ground_state": ["r²SCAN+U+rVV10 single point, 9 runs: from 15 s (7 atoms, 147 k-points, light settings) to 38 s (14 atoms, 64 k-points, spin-polarised, light settings) on 4 vCPUs (Intel Xeon), summing to 3.6 min.", "r²SCAN+U+rVV10 single point, 7 runs (spin-polarised): from 11 s (14 atoms, 64 k-points, light settings) to 2.8 min (28 atoms, 128 k-points, light settings) on 16 vCPUs (Intel Xeon), summing to 4.6 min.", "r²SCAN+U+rVV10 search for the lowest filling of the orbitals, 2 runs (spin-polarised, light settings): 26 s (7 atoms, 16 k-points) and 41 s (14 atoms, 6 k-points) on 4 vCPUs (Intel Xeon).", "r²SCAN+U+rVV10 relaxation, 2 runs (spin-polarised, 5 steps): 22 s (7 atoms, 200 k-points) and 38 s (14 atoms, 48 k-points) on 16 vCPUs (Intel Xeon).", "r²SCAN+U+rVV10 single point with band energies, 2 runs (14 atoms, 200 k-points, spin-polarised): 41 s (bands at 59 k-points) and 49 s (bands at 19 k-points) on 16 vCPUs (Intel Xeon).", "Together these used 2.2 vCPU-hours."]}}